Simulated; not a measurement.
{"title": "The residual resistivity of Re2Al (C11b) with Re on sites of Al, 6.2 for each 100 of all its sites, which is 19% of its Al sites", "composition, at.%": {"Al": 27.1, "Re": 72.9}, "the perfect crystal": "Re2Al (C11b), I4/mmm (139)", "series": ["The residual resistivity of Re2Al (C11b) with Re on sites of Al", "The residual resistivity of Re2Al (C11b) with defects, about 6 for each 100 of all the crystal's sites", "The residual resistivity of aluminides with the other element on sites of Al, about 6 for each 100 of all the crystal's sites"], "method": "The Kubo–Greenwood formula, summed by our own script on the levels and velocities of plane-wave PAW DFT in VASP 6.6.1, in r²SCAN, PBEsol and LDA, all on structures that PBEsol relaxed at 400 eV on 2×2×2 k-points. Each method has one self-consistent run on each cell, on 8 other inequivalent k-points, at 400 eV, with a Gaussian smearing of 0.1 eV and the PBE PAW datasets Al and Re. The runs have no spin, and no moments were tried. A periodic cell conducts perfectly by itself, so each one's conductivity, as a mean over directions, was summed with an added scattering rate η of 0.1 to 0.5 eV (a Lorentzian's half width), and fitted to 1/(ρ + aη) + cη. The result is the cells' mean ρ, and the extrapolation is our own. The atoms are at rest, so it leaves out phonons, as well as grain boundaries, surfaces, spin–orbit coupling and localisation beyond the cell.", "structures found by": "Three supercells of different shapes each had 70 Al and 140 Re sites. In each, 13 random Al atoms were replaced by Re. Each cell was shaken and relaxed on the learned potential PET-MAD, and PBEsol then relaxed its atoms and its cell. The disorder is frozen in, and wasn't annealed. We didn't calculate whether the crystal would hold so much, or would hold it in this form, so a real film may instead have other defects, clusters or a second phase.", "our tests": "We compared about 680 of our results with about 3 defects for each 100 sites, in PBEsol, with the dilute limit by another method and program, which they needn't match exactly. In hosts with ample carriers, about 530 defects with no spin gave a median of 0.99 times that limit, with four fifths between 0.78 and 1.22 times, and all between 0.3 and 2.5. Another 70 weak scatterers, whose limit is under 5 µΩ·cm, gave 0.8 to 2.3 times, and 34 that were run with spin 0.2 to 1.9. In semimetals and other hosts with few carriers, 46 gave 0.1 to 3.3 times. That leaves out the cases that we call unresolved and ten whose guests lay in another place, and no larger amount was compared. The functionals share these errors, so their spread is no bound on them.", "lab check": "This method narrowly passed its lab check on crystals. r²SCAN (or PBEsol, for three with moments) was off by a factor of 1.32 on average, where our limit for passing is 1.35, against the measured residual resistivities of 21 crystals with 2 to 26% of vacancies or solutes. It gave 0.6 to 1.3 times the measured value, but 3.5 times for one nitride whose perfect crystal is unstable. It put in the right order all ten pairs that differ only in amount, and whose measured values differ by over 20%. None had interstitials or exchanged atoms, and none was of NiAl, TiN, Ru, Mo, Rh or Ir.", "results": {"r²SCAN": {"the residual resistivity, in µΩ·cm": 128, "the same from each cell alone, µΩ·cm": [131, 126, 127], "the same from η of 0.2 to 0.6 eV, µΩ·cm": 136, "the same for the perfect crystal, which should give zero, µΩ·cm": 0.4, "states at the Fermi level, per eV and atom": 0.42, "the perfect crystal's states there": 0.45}, "PBEsol": {"the residual resistivity, in µΩ·cm": 126, "the same from each cell alone, µΩ·cm": [131, 123, 124], "the same from η of 0.2 to 0.6 eV, µΩ·cm": 134, "the same for the perfect crystal, which should give zero, µΩ·cm": 0.4, "states at the Fermi level, per eV and atom": 0.45, "the perfect crystal's states there": 0.46}, "LDA": {"the residual resistivity, in µΩ·cm": 124, "the same from each cell alone, µΩ·cm": [130, 121, 122], "the same from η of 0.2 to 0.6 eV, µΩ·cm": 132, "the same for the perfect crystal, which should give zero, µΩ·cm": 0.4, "states at the Fermi level, per eV and atom": 0.45, "the perfect crystal's states there": 0.46}}, "the methods' range, as % of their mean": 3, "the resistivity over the number of defects for each 100 of all the sites, µΩ·cm": {"r²SCAN": 21, "PBEsol": 20, "LDA": 20}, "the relaxed cells, in PBEsol": {"density, g/cm³": 16.7, "the perfect crystal's density, g/cm³": 15.7, "swelling over the perfect crystal with as many sites, % by volume (unsure by 0.5 points or more)": 0.7, "the largest principal strain of any cell against the perfect crystal, at equal volumes, % (unsure by up to 2 points)": 1.3, "rms move of the atoms from their sites, Å": 0.06, "shortest and typical distance from an atom of the first element to the nearest of the second, Å": {"Al–Al": [2.82, 2.94], "Al–Re": [2.51, 2.62], "Re–Re": [2.54, 2.62]}}, "the first cell": {"vectors, Å": [[0.003, 8.998, -9.473], [14.988, 0.006, 0.0], [-0.005, -11.998, -9.473]], "atoms, Å": [["Al", 14.88, -9.1, -9.48], ["Al", 6.09, -9.04, -9.47], ["Al", 8.99, -9.01, -9.49], ["Al", 11.95, -9.02, -9.5], ["Al", 1.45, -4.45, -14.18], ["Al", 6.07, -5.95, -9.49], ["Al", 7.5, -4.5, -14.21], ["Al", 8.99, -6.0, -9.49], ["Al", 10.54, -4.45, -14.21], ["Al", 11.93, -6.01, -9.5], ["Al", 13.5, -4.44, -14.2], ["Al", 14.96, -2.96, -9.47], ["Al", 1.47, -1.43, -14.22], ["Al", 1.46, -4.57, -4.77], ["Al", 3.09, -2.94, -9.47], ["Al", 4.43, -1.41, -14.23], ["Al", 4.49, -4.59, -4.75], ["Al", 6.02, -2.96, -9.49], ["Al", 7.51, -4.54, -4.72], ["Al", 8.97, -2.98, -9.49], ["Al", 10.55, -1.47, -14.21], ["Al", 10.51, -4.5, -4.72], ["Al", 11.93, -2.99, -9.47], ["Al", 13.51, -1.47, -14.19], ["Al", 13.49, -4.51, -4.74], ["Al", 1.5, 1.51, -14.24], ["Al", 1.46, -1.55, -4.75], ["Al", 3.05, -0.03, -9.45], ["Al", 4.45, 1.54, -14.23], ["Al", 6.01, -0.06, -9.45], ["Al", 7.49, 1.57, -14.2], ["Al", 7.54, -1.57, -4.73], ["Al", 8.99, -0.02, -9.47], ["Al", 10.53, 1.55, -14.21], ["Al", 10.5, -1.59, -4.73], ["Al", 11.93, 0.01, -9.45], ["Al", 13.51, 1.52, -14.21], ["Al", 13.48, -1.59, -4.73], ["Al", 0.03, 3.03, -9.43], ["Al", 14.99, 0.0, -0.01], ["Al", 1.52, 1.48, -4.73], ["Al", 2.97, 3.04, -9.44], ["Al", 3.01, 8.94, -9.48], ["Al", 4.47, 1.52, -4.72], ["Al", 6.02, 8.98, -9.47], ["Al", 9.01, 2.97, -9.43], ["Al", 8.95, -11.95, -9.47], ["Al", 10.5, 1.46, -4.74], ["Al", 11.97, 2.97, -9.43], ["Al", 11.98, -11.94, -9.48], ["Al", 0.06, 6.0, -9.46], ["Al", 2.99, 6.03, -9.46], ["Al", 4.5, 4.49, -4.72], ["Al", 5.98, 6.07, -9.46], ["Al", 7.47, 4.52, -4.76], ["Al", 8.96, 6.03, -9.45], ["Al", 13.49, -7.43, -14.2], ["Re", 14.97, 0.01, -15.82], ["Re", 14.99, 0.03, -12.57], ["Re", 3.04, -8.98, -9.51], ["Re", 3.0, 0.02, -15.89], ["Re", 2.98, 0.03, -12.61], ["Re", 5.98, 0.04, -15.79], ["Re", 5.98, 0.05, -12.65], ["Re", 9.03, 0.05, -15.78], ["Re", 9.02, 0.04, -12.65], ["Re", 12.0, 0.02, -15.81], ["Re", 12.0, 0.03, -12.6], ["Re", 0.02, -5.95, -9.52], ["Re", 14.98, -5.99, -6.42], ["Re", 0.0, 2.99, -12.6], ["Re", 1.54, -4.4, -11.02], ["Re", 1.53, -4.43, -7.95], ["Re", 2.98, -6.03, -9.53], ["Re", 2.98, -6.01, -6.45], ["Re", 3.0, 3.0, -12.6], ["Re", 4.47, -4.49, -14.12], ["Re", 4.51, -4.47, -11.08], ["Re", 4.52, -4.48, -7.92], ["Re", 6.0, -5.99, -6.35], ["Re", 5.99, 3.0, -12.56], ["Re", 7.5, -4.47, -11.11], ["Re", 7.51, -4.49, -7.88], ["Re", 9.0, -5.99, -6.33], ["Re", 8.99, 3.0, -12.58], ["Re", 10.48, -4.49, -11.09], ["Re", 10.48, -4.5, -7.89], ["Re", 12.0, -5.99, -6.35], ["Re", 12.0, 3.01, -12.59], ["Re", 13.46, -4.46, -11.04], ["Re", 13.45, -4.48, -7.92], ["Re", 14.98, -3.01, -6.36], ["Re", 14.98, -3.02, -3.13], ["Re", 1.53, -1.5, -11.04], ["Re", 1.52, -1.51, -7.89], ["Re", 1.5, 4.5, -11.06], ["Re", 1.51, 4.51, -7.83], ["Re", 2.97, -3.05, -6.31], ["Re", 2.97, -3.05, -3.17], ["Re", 4.51, -1.48, -11.11], ["Re", 4.51, -1.51, -7.82], ["Re", 4.48, 4.53, -11.04], ["Re", 4.48, 4.53, -7.88], ["Re", 6.02, -3.03, -6.3], ["Re", 6.01, -3.04, -3.16], ["Re", 7.53, -1.44, -14.25], ["Re", 7.5, -1.47, -11.11], ["Re", 7.49, -1.5, -7.85], ["Re", 7.51, 4.51, -11.02], ["Re", 7.5, 4.51, -7.88], ["Re", 9.0, -3.02, -6.33], ["Re", 9.0, -3.02, -3.11], ["Re", 10.48, -1.48, -11.09], ["Re", 10.47, -1.51, -7.87], ["Re", 10.47, 4.48, -11.02], ["Re", 10.48, 4.51, -7.88], ["Re", 11.98, -3.02, -6.35], ["Re", 11.99, -3.02, -3.08], ["Re", 13.45, -1.49, -11.04], ["Re", 13.47, -1.5, -7.9], ["Re", 13.51, 4.48, -11.01], ["Re", 13.51, 4.5, -7.88], ["Re", 14.98, 0.02, -9.52], ["Re", 0.01, -0.02, -6.33], ["Re", 0.02, -0.04, -3.18], ["Re", 1.53, 1.52, -11.02], ["Re", 1.51, 1.5, -7.87], ["Re", 1.5, -1.51, -1.62], ["Re", 1.5, -4.49, -17.32], ["Re", 2.98, 0.01, -6.3], ["Re", 2.99, 0.01, -3.16], ["Re", 4.48, 1.49, -11.03], ["Re", 4.49, 1.49, -7.87], ["Re", 4.46, -1.56, -4.75], ["Re", 4.49, -1.51, -1.64], ["Re", 4.49, -4.49, -17.31], ["Re", 6.0, 0.0, -6.26], ["Re", 5.99, -0.03, -3.2], ["Re", 7.51, 1.47, -11.04], ["Re", 7.5, 1.48, -7.87], ["Re", 7.49, -1.5, -1.62], ["Re", 7.48, -4.48, -17.32], ["Re", 9.01, -0.03, -6.3], ["Re", 9.02, -0.04, -3.18], ["Re", 10.49, 1.5, -11.06], ["Re", 10.49, 1.49, -7.83], ["Re", 10.46, -1.48, -1.55], ["Re", 10.47, -4.47, -17.38], ["Re", 11.97, -0.04, -6.31], ["Re", 11.96, -0.05, -3.17], ["Re", 13.47, 1.54, -11.02], ["Re", 13.48, 1.5, -7.88], ["Re", 13.51, -1.49, -1.57], ["Re", 13.51, -4.47, -17.38], ["Re", 14.98, 3.0, -6.29], ["Re", 14.95, 2.97, -3.23], ["Re", 14.98, -2.98, -15.8], ["Re", 14.98, -2.96, -12.58], ["Re", 1.48, 1.48, -1.59], ["Re", 1.49, -1.52, -17.4], ["Re", 3.01, 3.0, -6.31], ["Re", 3.01, -8.99, -12.58], ["Re", 2.98, -2.97, -15.77], ["Re", 2.97, -2.94, -12.65], ["Re", 4.53, 1.47, -1.58], ["Re", 4.52, -1.52, -17.37], ["Re", 6.0, 2.99, -9.49], ["Re", 5.98, 3.0, -6.33], ["Re", 5.99, 3.01, -3.17], ["Re", 5.98, -2.99, -15.75], ["Re", 6.02, -2.95, -12.69], ["Re", 7.5, 1.5, -4.71], ["Re", 7.5, 1.49, -1.65], ["Re", 7.5, -1.5, -17.3], ["Re", 8.99, 3.0, -6.28], ["Re", 9.01, 3.02, -3.2], ["Re", 9.02, -3.01, -15.77], ["Re", 9.01, -2.99, -12.65], ["Re", 10.48, 1.49, -1.64], ["Re", 10.48, -1.49, -17.34], ["Re", 11.99, 3.01, -6.29], ["Re", 11.98, 3.0, -3.2], ["Re", 11.99, -3.0, -15.82], ["Re", 11.99, -2.98, -12.61], ["Re", 13.47, 1.42, -4.75], ["Re", 13.47, 1.48, -1.65], ["Re", 13.47, -1.5, -17.34], ["Re", 14.97, -5.97, -15.77], ["Re", 14.98, -5.97, -12.58], ["Re", 1.49, -7.49, -14.18], ["Re", 1.35, -7.64, -10.99], ["Re", 1.39, -7.59, -7.96], ["Re", 2.99, -5.98, -15.73], ["Re", 2.96, -6.03, -12.54], ["Re", 4.58, -7.47, -11.02], ["Re", 4.57, -7.47, -7.95], ["Re", 5.99, -6.0, -15.77], ["Re", 6.02, -6.01, -12.65], ["Re", 7.51, -7.5, -11.1], ["Re", 7.51, -7.5, -7.87], ["Re", 8.98, -5.97, -15.79], ["Re", 8.98, -5.98, -12.66], ["Re", 10.51, -7.42, -14.23], ["Re", 10.48, -7.5, -11.11], ["Re", 10.49, -7.5, -7.89], ["Re", 11.98, 6.0, -9.49], ["Re", 12.01, -5.96, -15.82], ["Re", 12.02, -5.96, -12.62], ["Re", 13.47, -7.53, -11.06], ["Re", 13.46, -7.51, -7.94]]}, "run_times": ["relaxations with the learned potential PET-MAD, and not DFT, 4 runs (210 atoms): 29 to 49 s each on 4 vCPUs (AMD EPYC).", "PBEsol relaxation, in VASP, 6 runs (210 atoms): 1,057 to 6,747 s each on 32 vCPUs (AMD EPYC, Intel Xeon).", "r²SCAN single point with optical matrix elements, in VASP, 6 runs (210 atoms): 2,362 to 5,271 s each on 32 vCPUs (AMD EPYC, Intel Xeon).", "PBEsol single point with optical matrix elements, in VASP, 6 runs (210 atoms): 2,561 to 4,674 s each on 32 vCPUs (AMD EPYC, Intel Xeon).", "LDA single point with optical matrix elements, in VASP, 6 runs (210 atoms): 2,766 to 5,153 s each on 32 vCPUs (AMD EPYC, Intel Xeon)."]}